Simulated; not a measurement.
{"formula": "MoSeS", "space_group": "P-6m2", "property": "Seebeck coefficient against doping and temperature", "of": {"carriers": "electrons"}, "method": {"name": "Boltzmann equation at a constant relaxation time, on r²SCAN's bands with spin–orbit coupling and without rVV10", "program": "The DFT code and BoltzTraP2 26.3.1", "known_error": "In our tests on 18 doped crystals with gaps under 1 eV in r²SCAN, it missed 76 measured coefficients by 24 μV/K in the median, and nine in ten by under 100. Our checks add no k-points between the lines that a note describes, so a value can occasionally be off by several times what they show, above all where many bands cross near an edge, as in a supercell."}, "notes": ["Each mass is that of one parabolic band with as many electrons and the same conductivity or Seebeck coefficient. Those are of the electrons alone, and count the undoped crystal's own among them.", "While one sign of carrier conducts, the coefficient depends on how the relaxation time changes with energy, and not on its length. The second set of values has scattering in proportion to the density of states, which in doped crystals missed measurements by more, nearly always falling short, and sometimes had the wrong sign.", "The highest power factor is sought among the dopings of 10¹⁷ to 10²¹ per cm³ that give the coefficient the carriers' own sign, and leave the Fermi level within 0.5 eV of the gap.", "Doping only moves the Fermi level in the static crystal's bands, which is crude at 10²¹ per cm³. Phonon drag and polarons are left out, and whether the crystal can be so doped or so heated isn't calculated."], "caution": "Some of these results are doubtful; see the notes after them.", "values": {"net_doping_per_cm3": [1e+18, 1e+19, 1e+20, 1e+21], "seebeck_coefficient_microvolt_per_K": {"300 K": [-534, -336, -141, -23], "600 K": [-551, -397, -200, -58], "900 K": [-139, -371, -243, -90]}, "seebeck_coefficient_with_scattering_by_density_of_states_microvolt_per_K": {"300 K": [-527, -328, -133, 6], "600 K": [-527, -382, -184, -1], "900 K": [-162, -351, -212, -20]}, "seebeck_coefficient_by_axis_microvolt_per_K": {"a": {"300 K": [-534, -336, -141, -21], "600 K": [-559, -396, -200, -51], "900 K": [-185, -379, -240, -81]}, "c": {"300 K": [-588, -400, -312, -386], "600 K": [671, -800, -768, -325], "900 K": [472, 120, -595, -297]}}, "conductivity_over_relaxation_time_1e18_per_ohm_m_s": {"300 K": [0.044, 0.44, 4.3, 28], "600 K": [0.043, 0.4, 3.9, 28], "900 K": [0.2, 0.42, 3.5, 26]}, "conductivity_over_relaxation_time_by_axis_1e18_per_ohm_m_s": {"a": {"300 K": [0.066, 0.66, 6.4, 43], "600 K": [0.064, 0.6, 5.9, 41], "900 K": [0.28, 0.62, 5.3, 37]}, "c": {"300 K": [1.5e-06, 1.4e-05, 0.00014, 0.41], "600 K": [0.00088, 0.00086, 0.011, 2.0], "900 K": [0.043, 0.021, 0.084, 3.4]}}, "undoped_seebeck_coefficient_microvolt_per_K": {"300 K": -201, "600 K": -101, "900 K": -68}, "undoped_seebeck_coefficient_with_scattering_by_density_of_states_microvolt_per_K": {"300 K": 281, "600 K": -34, "900 K": -101}, "undoped_seebeck_coefficient_by_axis_microvolt_per_K": {"a": {"300 K": -383, "600 K": -186, "900 K": -119}, "c": {"300 K": 1234, "600 K": 706, "900 K": 481}}, "undoped_conductivity_over_relaxation_time_1e18_per_ohm_m_s": {"300 K": 1.1e-05, "600 K": 0.014, "900 K": 0.2}, "undoped_conductivity_over_relaxation_time_by_axis_1e18_per_ohm_m_s": {"a": {"300 K": 1.5e-05, "600 K": 0.02, "900 K": 0.27}, "c": {"300 K": 3.9e-06, "600 K": 0.0041, "900 K": 0.05}}, "undoped_carriers_of_each_sign_per_cm3": {"300 K": 150000000000000.0, "600 K": 2e+17, "900 K": 3.1e+18}, "fermi_level_above_the_conduction_band_bottom_eV": {"300 K": [-0.11, -0.05, 0.03, 0.3], "600 K": [-0.25, -0.14, 0.0, 0.28], "900 K": [-0.32, -0.24, -0.05, 0.24]}, "conductivity_mass_in_electron_masses": {"300 K": [0.64, 0.64, 0.66, 0.99], "600 K": [0.7, 0.7, 0.72, 1.0], "900 K": [0.78, 0.78, 0.8, 1.1]}, "seebeck_mass_in_electron_masses": {"300 K": [1.4, 1.4, 1.2, 0.77], "600 K": [1.1, 1.1, 1.0, 0.98], "900 K": [1.0, 1.0, 1.0, 1.1]}, "highest_power_factor_over_relaxation_time_1e10_W_per_m_K2_s": {"300 K": 8.7, "600 K": 16, "900 K": 24}, "doping_at_that_power_factor_per_cm3": {"300 K": 7e+19, "600 K": 1e+20, "900 K": 3e+20}, "seebeck_coefficient_at_that_power_factor_microvolt_per_K": {"300 K": -172, "600 K": -172, "900 K": -164}, "gap_of_these_bands_eV": 0.64}, "structure": {"cell": {"a": 3.237, "c": 12.767}, "sites": [["Mo", "1a", 0, 0, 0], ["Mo", "1d", "1/3", "2/3", 0.5], ["Se", "2g", 0, 0, 0.3683], ["S", "2h", "1/3", "2/3", 0.1203]], "relaxed_in": "r²SCAN+rVV10", "starting_structure": "a calculated one from the Materials Project"}, "ground_state": {"method": "r²SCAN+rVV10", "program": "dft", "energy_above_hull_meV_per_atom": 13, "magnetic_order": "none"}, "notes_on_the_results": {"notes": ["The undoped crystal's own electrons and holes change the coefficient by 10 μV/K or more up to 10¹⁸ per cm³ at 600 K and up to 10¹⁹ at 900 K, and the second set's often at heavier doping and lower temperature too. Those values hang on the gap, and on giving electrons and holes the same relaxation time. r²SCAN usually makes a gap too narrow. HSE06 gives these bands a gap of 0.97 eV.", "The bands have a gap of 0.64 eV, against a gap of 0.65 eV without spin–orbit coupling.", "The sums count the calculated bands' states within 1.2 eV of the band edges, with BoltzTraP2's limit on the Fermi function's argument (fd._FD_XMAX) set to 60. For the second set, our script finds the mean squared velocity at each energy in bins of 0.005 meV, on up to eight randomly shifted k-meshes.", "BoltzTraP2 interpolated the bands from 560 k-points that symmetry leaves distinct, and misses further points near the edges by about 1 meV. The crystal's lattice planes lie up to 12.8 Å apart, so each k-point near a band edge was put on a line of 12 across the zone, at right angles to those planes. As a check, the sums were repeated with lines of half as many, and with a Fourier series that is smoother from one line to the next, each time with other random shifts. That changes the given tables of Seebeck coefficients and conductivities by 3% or less, with a coefficient's size taken as at least 86 μV/K and at most 500.", "The undoped values hang on the gap, and the coefficient above all on the assumption that electrons and holes have the same relaxation time. At 300 K the two sets disagree even in its sign, so the bands alone don't settle it. At 300 K they hold only for a perfect crystal, since a real one's defects can outnumber so few carriers.", "The values without an axis are for grains of all orientations side by side. It can conduct under 5% as well along c as it does at best, so the coefficient there is of little use, and a few carriers of the other sign can set it.", "The remaining notes are on the crystal's structure and ground state.", "The crystal's relaxation moved far from the starting structure.", "The crystal's relaxation began in space group Amm2 with 6 atoms in the primitive cell, and ended within 0.03 Å of the higher symmetry of space group P-6m2.", "At its size, the gap in r²SCAN+rVV10 is typically 20 to 40% too narrow, by our tests, and can be under half the real one."]}, "run_times": {"this_property": ["r²SCAN single point, 2 runs (6 atoms): 10 s (432 k-points) and 11 s (96 k-points) on 4 vCPUs.", "r²SCAN single point with band energies, 2 runs (6 atoms, 200 k-points): 11 s (bands at 12 k-points) and 35 s (bands at 231 k-points) on 4 vCPUs.", "r²SCAN+SOC single point with band energies, 3 runs (6 atoms, 225 k-points): from 14 s (bands at 86 k-points) to 21 s (bands at 117 k-points) on 16 vCPUs (AMD EPYC), summing to 50 s.", "r²SCAN+SOC single point with band energies, 2 runs (6 atoms, 225 k-points, bands at 175 k-points): 3.2 to 3.9 min each on 4 vCPUs (Intel Xeon).", "BoltzTraP2, band interpolation and Boltzmann transport, 3 runs (6 atoms, 12 bands): from 28 s (368 irreducible k-points) to 34 s (560 irreducible k-points) on 4 vCPUs (AMD EPYC), summing to 91 s.", "Together these used 53 vCPU-minutes."]}}